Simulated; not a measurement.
{"formula": "Na2Ir(OH)6", "space_group": "P-1", "property": "surface energy and band edges", "of": {"face": "(0 0 1)", "termination": "OH, with Na at 0.20 Å beneath it as cut"}, "method": {"name": "r²SCAN+rVV10 on a slab, with HSE06 for the band edges that are marked so", "program": "dft", "known_error": "Magnets with a gap are untested, and on ten faces of other crystals ionisation energies were on average 0.8 eV too low in r²SCAN and 0.4 eV off in HSE06, and up to 1.7 and 1.1 too low."}, "notes": ["The slab was started in the crystal's magnetic order, and no other was tried at the face.", "The band edges are the crystal's own, and leave out the face's states in the gap.", "Layers, chains or molecules can stay where the learned potential left them, with forces under the limit, so the outer atoms' moves are unsure.", "The moments are sizes, for each element's outermost atoms, however deep those lie. Each is within a sphere whose radius is about 0.4 of its atom's shortest bond, so a change in that bond at the face changes the value by that alone.", "The cut breaks 14.2 Na–O (2.33 to 2.34 Å) bonds per nm², besides 14.2 H···O (2.27 to 2.29 Å) hydrogen bonds, for the two new faces together.", "The slab's atoms weren't shaken in DFT, so any distortion that orders the orbitals at the face may have been missed. In our tests with a U on six faces whose ions have a choice of orbitals, shaking lowered two surface energies, by 12 and 23%.", "The slab is bare and stoichiometric. A learned potential (PET-OMat) chose its cut and starting positions, from which r²SCAN+rVV10 relaxed it, with its middle held. A reconstruction may have been missed.", "The values leave out spin–orbit coupling.", "The remaining notes are on the crystal's structure and ground state.", "Without a U, the gap in r²SCAN+rVV10 of a compound with moments on an open d shell can be several times too narrow.", "The magnetic orders were compared without spin–orbit coupling, which is strong on Ir, and can change which is lowest.", "r²SCAN+rVV10 can choose the wrong magnetic order, or give one to a crystal that really has none."], "caution": "Some of these results are doubtful; see the notes after them.", "structure": {"cell": {"a": 5.643, "b": 5.706, "c": 5.725, "alpha": 60.53, "beta": 61.25, "gamma": 60.99}, "sites": [["Na", "2i", 0.3362, 0.3307, 0.3349], ["Ir", "1a", 0, 0, 0], ["O", "2i", 0.0915, 0.3632, 0.7871], ["O", "2i", 0.2076, 0.9185, 0.6259], ["O", "2i", 0.3733, 0.7912, 0.0753], ["H", "2i", 0.1078, 0.8244, 0.6208], ["H", "2i", 0.1738, 0.3811, 0.8895], ["H", "2i", 0.3749, 0.8598, 0.1991]], "relaxed_in": "r²SCAN+rVV10", "starting_structure": "a calculated one from the Open Quantum Materials Database", "slab": {"atoms": 150, "thickness_A": 23.6, "surface_cell": {"a": 5.71, "b": 9.87, "gamma": 88.7}}}, "values": {"surface_energy_J_per_m2": 0.43, "ionisation_energy_eV": 3.25, "electron_affinity_eV": 2.67, "ionisation_energy_hse06_eV": 4.17, "electron_affinity_hse06_eV": 2.17, "gap_at_face_eV": 0.22, "empty_surface_states_below_conduction_bottom_eV": 0.36, "tensile_surface_stress_averaged_over_directions_N_per_m": -0.2, "outer_atoms_move_out_from_slab_middle_A": {"O": -0.07, "H": 0.4}, "moment_within_spheres_of_topmost_atoms_μB": {"Ir": 0.49}, "their_moment_within_spheres_in_the_crystal_μB": {"Ir": 0.5}}, "ground_state": {"method": "r²SCAN+rVV10", "program": "dft", "energy_above_hull_meV_per_atom": 21, "magnetic_order": "antiferromagnetic"}, "notes_on_the_results": {"notes": ["Relaxing moves H atoms by up to 1.1 Å, so the values are of a face that has rearranged, and may no longer end as it was cut.", "Hydrogen atoms well under the face turn as it relaxes, so a thicker slab may have a lower surface energy, and a thinner slab gives 0.48 J/m².", "Relaxed in a learned potential, the crystal itself gains a little by distorting, which may have lowered this surface energy by up to 0.04 J/m².", "The remaining notes are on the crystal's structure and ground state.", "The crystal's relaxation began in space group R-3 with 15 atoms in the primitive cell, and didn't keep that symmetry."]}, "run_times": {"this_property": ["The learned potential PET-OMat, first guess at the structure, which DFT may not use (30 atoms): 11 s on 4 vCPUs (Intel Xeon).", "The learned potential PET-OMat, screening and relaxations of candidate slabs, 4 runs: from 4.1 min (at most 96 atoms, 1 face) to 19 min (at most 200 atoms, 6 faces) on 16 vCPUs, summing to 45 min.", "r²SCAN+rVV10 relaxation in a fixed cell, 6 runs (12 k-points, spin-polarised, cell with vacuum): from 75 s (90 atoms, 9 steps) to 5.4 min (150 atoms, 15 steps) on 16 vCPUs (AMD EPYC), summing to 19 min.", "r²SCAN+rVV10 single point, 12 runs (spin-polarised): from 11 s (30 atoms, 120 k-points) to 2.5 min (150 atoms, 15 k-points, cell with vacuum) on 16 vCPUs, summing to 12 min.", "r²SCAN+rVV10 single point with band energies, 5 runs (spin-polarised): from 6 s (30 atoms, 36 k-points, bands at 1 k-point) to 4.8 min (150 atoms, 15 k-points, bands at 22 k-points, cell with vacuum) on 16 vCPUs, summing to 9.3 min.", "HSE06 single point with band energies (30 atoms, 36 k-points, bands at 2 k-points, spin-polarised): 64 s on 16 vCPUs (AMD EPYC).", "HSE06 single point, 3 runs (90 atoms, 6 k-points, spin-polarised, cell with vacuum): 5.1 to 8.7 min each on 16 vCPUs (Intel Xeon), summing to 22 min.", "Together these used 29 vCPU-hours.", "These runs were for 3 cuts of its faces together."]}}